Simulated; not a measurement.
{"material": "amorphous SiO₂/largely crystalline HfO₂ with an oxide layer of 75% U and 25% Yb", "family": "dipole layers between amorphous silica and largely crystalline hafnia", "design": {"dopant": "U", "codopant": "Yb", "share": 25}, "added_cations_1e14_per_cm2": {"U": 5.44, "Yb": 1.81}, "method": "Learned potentials made this structure. NEP89 quenched the two films, and PET-MAD relaxed them, and then, with every mass set to 25 u, melted the middle of the stack at 5000 K, held it at 3200 K for 4.5 ps, cooled it to 1400 K in 9 ps and then to 100 K, and relaxed it. r²SCAN in VASP at 420 eV (PAW, Γ point, dipole correction) then relaxed it for up to 12 steps, towards 0.12 eV/Å. Atoms tagged 0 stayed where the potentials put them, and those tagged 2 moved as one body. A threshold shift is the vacuum step of a blank, which is the same stack with a layer of HfO₂, less this stack's. The learned potential is poor for open 4f shells, so it melted Lu in place of Yb, and only the DFT relaxation tells the two apart. There Yb is trivalent, with its 4f electrons held in the core, so their levels are left out of the gap. Our DFT code has no PAW file of Eu, Gd or Yb with 4f in the core, so VASP calculated these cells. The undoped ones are our DFT code's.", "check_against_measurements": "This method missed its check: for six elements, differences between mean shifts were 0.32 V off, where 0.25 was allowed and predicting no change gives 0.44. That supports a large change's direction, and not its size. The other quantities are unchecked. No measured shift was compared for U. No measured shift was compared for Yb.", "limits": "There is no silicon channel, gate metal or fixed charge, and the layer was put at the interface by hand. The potentials have no explicit long-range electrostatics. PET-MAD's energies favour large dipoles more than r²SCAN's do, so it probably exaggerates differences between layers. The slab's free faces can set its gap. The melt's height is fixed by an assumed volume for each oxide, which the added thickness mostly repeats.", "note": "This is one small glass. Its step scatters from glass to glass by 0.6 to 1.2 V, depending on the layer, so only the mean of many is a prediction. A state's shares are of its weight inside VASP's PAW spheres, and another division would give other shares.", "zero_of_the_shifts": "The blank only adds HfO₂ to HfO₂, which should shift nothing, yet its vacuum step lies 0.26 ± 0.05 V from that of the stack with no layer, for an unknown cause. So the zero of these shifts is unsure by about that much, and those from the blank were mostly more negative than the measured ones. This layer's mean shift is negative from the blank and positive from the stack with no layer, so the calculation doesn't show which way it moves a threshold.", "threshold_shift_of_all_cells_V": {"mean": -0.079, "standard_error": 0.065, "cells": 127, "mean_from_the_stack_with_no_layer": 0.186}, "r2SCAN": {"vacuum_step_hafnia_less_silica_eV": -0.965, "slab_gap_eV": 1.234, "highest_filled_state_shares": {"O": 0.92, "Si": 0.0, "Hf": 0.08, "U": 0.0, "Yb": 0.0}, "lowest_empty_state_shares": {"O": 0.02, "Si": 0.0, "Hf": 0.0, "U": 0.97, "Yb": 0.0}, "threshold_shift_V": 0.511, "largest_force_left_eV_per_angstrom": 0.447, "dopants": {"U": {"effective_coordination_number": 4.08, "oxygen_bond_angstrom": 1.997, "share_of_its_oxygens_on_Si": 0.29, "share_of_its_oxygens_on_Hf": 0.29}, "Yb": {"effective_coordination_number": 4.39, "oxygen_bond_angstrom": 2.182, "share_of_its_oxygens_on_Si": 0.7, "share_of_its_oxygens_on_Hf": 0.0}}, "Si_O_Si_bridges": 39, "oxygens_on_one_Si": 18, "O_O_bonds": 0}, "structure_from_the_learned_potentials": {"cell_angstrom": [10.5, 10.5, 30.0], "elements": "O O Si Si Si O O O Si O O Si O O Si O Si O Si Si O O O O O Si O Si O O O O Si O Si Si O O Si O O O O Si O O O O O O Si O O Si O O O O O O Si O Si O Si Si O O O Si Si O O O O O O O Hf O O Hf O Hf O Hf Hf O Hf O Hf Hf O O Hf O O O Hf O O O O O O Hf O O Hf O O Hf O O Hf O Hf O Hf O Hf Hf Hf O Hf O Hf O O O Hf O O O O O O O O O Hf O O Hf O O U O O O U O Yb O O U O U O O O O O O O O O O O O U U Yb", "tags": "11100011100110011011101000011110000000100010011110101111001111101011100022111121112122111221121122212221122111211111211112212211121212112211111211111111111111111111111111111", "positions_angstrom": [[6.263, 1.265, 10.614], [9.467, 0.508, 10.638], [1.64, 7.889, 10.147], [5.177, 0.056, 6.757], [10.236, 8.836, 7.143], [8.065, 0.122, 8.456], [0.908, 5.866, 15.65], [2.128, 9.364, 9.564], [6.411, 2.784, 11.237], [1.141, 4.42, 7.537], [4.697, 5.555, 5.577], [9.12, 3.917, 12.151], [4.652, 7.842, 12.661], [2.021, 5.082, 5.172], [1.091, 3.98, 5.97], [0.534, 8.014, 11.28], [10.208, 1.705, 18.397], [6.965, 6.523, 6.72], [8.954, 9.861, 9.613], [6.264, 5.358, 9.351], [1.208, 6.691, 9.1], [5.476, 10.496, 8.32], [7.569, 6.337, 9.072], [4.266, 1.364, 6.358], [8.49, 2.088, 6.728], [3.159, 6.142, 5.702], [2.283, 10.496, 5.387], [5.254, 0.172, 9.901], [10.152, 2.963, 11.336], [1.354, 1.447, 10.205], [5.366, 6.294, 10.459], [9.384, 10.019, 6.347], [2.674, 8.983, 5.9], [4.204, 9.258, 6.478], [2.622, 1.268, 6.37], [8.585, 3.684, 6.384], [8.774, 4.814, 7.564], [2.877, 6.382, 7.29], [2.343, 0.458, 9.442], [6.706, 0.15, 6.151], [2.934, 7.616, 5.019], [1.292, 8.655, 6.732], [0.134, 3.096, 19.11], [8.154, 0.487, 6.878], [1.854, 2.555, 5.792], [8.243, 8.728, 10.468], [2.871, 4.679, 9.512], [3.322, 3.702, 15.627], [6.534, 3.956, 10.114], [9.471, 7.399, 6.95], [7.418, 6.494, 14.893], [7.084, 4.106, 5.793], [8.088, 7.511, 13.813], [0.138, 1.431, 11.23], [5.117, 3.16, 12.148], [7.312, 9.954, 15.385], [10.009, 3.853, 5.538], [5.543, 4.683, 7.94], [8.825, 4.344, 16.565], [8.939, 5.392, 11.609], [1.208, 10.233, 13.679], [10.314, 6.666, 18.604], [4.654, 7.737, 11.023], [2.164, 1.002, 7.93], [3.661, 8.411, 13.847], [2.068, 5.464, 8.353], [0.733, 0.83, 12.607], [3.787, 0.814, 10.093], [8.397, 6.924, 16.171], [8.352, 6.4, 7.583], [6.032, 5.204, 6.467], [10.206, 9.215, 8.724], [9.34, 3.387, 23.337], [1.834, 10.248, 22.718], [10.012, 1.797, 21.576], [1.979, 5.83, 12.658], [4.526, 9.206, 15.025], [6.827, 2.386, 14.979], [3.276, 8.648, 23.166], [5.916, 3.856, 17.011], [7.466, 4.677, 21.447], [1.395, 6.994, 17.325], [9.918, 8.732, 24.981], [5.797, 3.638, 22.027], [1.864, 1.653, 24.643], [3.045, 1.611, 22.98], [3.552, 8.542, 19.412], [4.975, 5.664, 22.135], [8.458, 7.018, 18.179], [4.093, 3.43, 23.133], [8.651, 1.469, 23.132], [0.522, 10.478, 20.964], [2.279, 10.199, 19.723], [6.775, 4.804, 23.877], [5.886, 0.037, 22.09], [8.886, 1.957, 17.467], [9.73, 7.082, 23.096], [7.177, 7.794, 24.908], [5.902, 6.668, 23.956], [2.354, 3.419, 13.024], [9.845, 10.223, 22.842], [1.469, 3.604, 22.843], [1.945, 8.699, 24.797], [6.774, 2.056, 22.695], [7.267, 4.933, 14.428], [0.591, 6.974, 24.556], [1.688, 6.863, 22.858], [2.086, 1.832, 21.062], [6.877, 9.795, 19.049], [3.183, 3.066, 18.616], [1.857, 5.079, 24.866], [3.511, 1.299, 19.628], [4.453, 1.562, 15.188], [2.146, 6.78, 19.274], [4.372, 7.459, 16.439], [7.427, 10.404, 20.81], [8.684, 5.291, 23.098], [2.383, 4.893, 20.922], [0.549, 3.444, 21.011], [10.352, 9.327, 13.96], [0.922, 6.847, 20.901], [2.988, 5.224, 23.157], [0.476, 3.436, 24.537], [0.136, 8.505, 16.436], [8.347, 8.591, 23.503], [9.86, 1.471, 24.825], [5.388, 0.135, 16.286], [10.174, 5.244, 21.337], [2.909, 8.134, 21.264], [7.344, 10.384, 23.501], [6.422, 6.244, 20.616], [9.881, 5.262, 24.878], [0.061, 8.562, 20.787], [5.361, 8.439, 22.719], [7.404, 7.012, 22.408], [4.701, 1.703, 21.26], [3.906, 6.815, 24.218], [4.272, 0.072, 23.404], [5.389, 8.943, 17.577], [9.983, 0.43, 19.321], [3.542, 5.053, 19.217], [5.332, 4.201, 19.962], [4.952, 9.95, 20.039], [0.652, 10.321, 24.431], [7.724, 2.994, 12.203], [7.422, 5.434, 18.846], [6.95, 3.27, 18.415], [6.392, 1.006, 17.906], [0.88, 3.159, 15.579], [2.475, 9.309, 13.194], [1.667, 4.735, 14.231], [5.964, 6.772, 15.554], [9.127, 7.455, 11.854], [9.816, 3.996, 13.656], [3.282, 5.873, 17.281], [5.482, 3.614, 14.46], [4.756, 6.781, 19.459], [9.145, 2.922, 15.462], [3.766, 0.702, 17.529], [2.778, 8.446, 17.475], [7.695, 2.581, 19.869], [9.381, 1.2, 14.861], [1.777, 0.52, 14.991], [8.325, 9.087, 17.692], [7.318, 7.849, 19.689], [0.988, 1.312, 17.445], [3.129, 7.351, 10.667], [4.47, 4.989, 13.759], [5.262, 9.134, 10.486], [3.123, 7.228, 14.832], [2.552, 1.964, 16.305], [9.053, 9.208, 15.637], [3.434, 4.673, 11.496]]}, "structure_after_r2SCAN": {"cell_angstrom": [10.5, 10.5, 30.0], "elements": "O O Si Si Si O O O Si O O Si O O Si O Si O Si Si O O O O O Si O Si O O O O Si O Si Si O O Si O O O O Si O O O O O O Si O O Si O O O O O O Si O Si O Si Si O O O Si Si O O O O O O O Hf O O Hf O Hf O Hf Hf O Hf O Hf Hf O O Hf O O O Hf O O O O O O Hf O O Hf O O Hf O O Hf O Hf O Hf O Hf Hf Hf O Hf O Hf O O O Hf O O O O O O O O O Hf O O Hf O O U O O O U O Yb O O U O U O O O O O O O O O O O O U U Yb", "tags": "11100011100110011011101000011110000000100010011110101111001111101011100022111121112122111221121122212221122111211111211112212211121212112211111211111111111111111111111111111", "positions_angstrom": [[6.275, 1.209, 10.608], [9.434, 0.543, 10.595], [1.644, 7.878, 10.081], [5.177, 0.056, 6.757], [10.236, 8.836, 7.143], [8.065, 0.122, 8.456], [0.668, 5.568, 15.493], [2.166, 9.326, 9.493], [6.445, 2.729, 11.2], [1.141, 4.42, 7.537], [4.697, 5.555, 5.577], [9.134, 3.895, 12.068], [4.588, 7.667, 12.593], [2.021, 5.082, 5.172], [1.091, 3.98, 5.97], [0.548, 8.05, 11.21], [10.091, 1.241, 18.072], [6.965, 6.523, 6.72], [8.952, 9.863, 9.601], [6.284, 5.322, 9.331], [1.181, 6.668, 9.074], [5.476, 10.496, 8.32], [7.577, 6.32, 9.077], [4.266, 1.364, 6.358], [8.49, 2.088, 6.728], [3.159, 6.142, 5.702], [2.283, 10.496, 5.387], [5.257, 0.124, 9.899], [10.215, 2.947, 11.316], [1.366, 1.401, 10.188], [5.354, 6.233, 10.416], [9.384, 10.019, 6.347], [2.674, 8.983, 5.9], [4.204, 9.258, 6.478], [2.622, 1.268, 6.37], [8.585, 3.684, 6.384], [8.774, 4.814, 7.564], [2.877, 6.382, 7.29], [2.363, 0.428, 9.422], [6.706, 0.15, 6.151], [2.934, 7.616, 5.019], [1.292, 8.655, 6.732], [-0.21, 2.69, 18.768], [8.154, 0.487, 6.878], [1.854, 2.555, 5.792], [8.242, 8.745, 10.482], [2.899, 4.662, 9.469], [3.139, 3.479, 15.444], [6.546, 3.914, 10.093], [9.471, 7.399, 6.95], [7.255, 6.242, 14.791], [7.084, 4.106, 5.793], [7.94, 7.354, 13.796], [0.145, 1.393, 11.197], [5.139, 3.1, 12.123], [7.133, 9.751, 15.154], [10.009, 3.853, 5.538], [5.543, 4.683, 7.94], [8.387, 3.668, 16.524], [8.974, 5.393, 11.602], [1.031, 9.94, 13.507], [10.117, 6.385, 18.383], [4.642, 7.666, 10.955], [2.164, 1.002, 7.93], [3.512, 8.194, 13.715], [2.068, 5.464, 8.353], [0.72, 0.673, 12.526], [3.793, 0.765, 10.11], [8.289, 6.505, 16.053], [8.352, 6.4, 7.583], [6.032, 5.204, 6.467], [10.206, 9.215, 8.724], [8.995, 3.056, 23.01], [1.489, 9.917, 22.391], [9.681, 1.453, 21.26], [1.806, 5.651, 12.533], [4.356, 8.98, 14.891], [6.551, 2.102, 14.932], [2.932, 8.317, 22.839], [5.469, 3.741, 16.757], [7.136, 4.354, 21.124], [1.2, 6.753, 17.092], [9.574, 8.401, 24.654], [5.47, 3.331, 21.742], [1.52, 1.322, 24.316], [2.701, 1.281, 22.653], [3.293, 8.268, 19.219], [4.651, 5.353, 21.795], [8.262, 6.77, 18.012], [3.749, 3.099, 22.805], [8.306, 1.138, 22.805], [0.192, 10.116, 20.699], [2.038, 9.864, 19.531], [6.43, 4.473, 23.55], [5.547, -0.264, 21.787], [9.084, 1.123, 16.775], [9.386, 6.751, 22.768], [6.832, 7.464, 24.581], [5.557, 6.337, 23.629], [2.324, 3.269, 12.88], [9.5, 9.892, 22.514], [1.124, 3.273, 22.516], [1.601, 8.369, 24.469], [6.441, 1.737, 22.351], [7.042, 4.692, 14.293], [0.246, 6.643, 24.229], [1.343, 6.532, 22.531], [1.739, 1.546, 20.742], [6.66, 9.541, 18.81], [2.93, 2.827, 18.32], [1.512, 4.748, 24.539], [3.154, 1.039, 19.332], [4.158, 1.295, 14.918], [1.923, 6.49, 18.993], [4.203, 7.245, 16.299], [7.157, 10.184, 20.559], [8.34, 4.96, 22.77], [2.068, 4.598, 20.598], [0.188, 3.084, 20.686], [10.151, 9.006, 13.651], [0.615, 6.472, 20.567], [2.643, 4.893, 22.83], [0.132, 3.105, 24.21], [-0.072, 8.274, 16.198], [8.002, 8.26, 23.176], [9.516, 1.14, 24.498], [5.273, -0.064, 16.036], [9.854, 4.899, 21.009], [2.61, 7.764, 20.983], [6.999, 10.054, 23.174], [6.124, 5.96, 20.34], [9.536, 4.931, 24.55], [-0.216, 8.207, 20.503], [5.016, 8.108, 22.392], [7.064, 6.688, 22.096], [4.345, 1.388, 20.942], [3.562, 6.484, 23.891], [3.928, -0.259, 23.077], [5.26, 8.776, 17.3], [9.713, 0.018, 19.021], [3.269, 4.782, 18.92], [5.067, 3.892, 19.65], [4.738, 9.622, 19.768], [0.308, 9.99, 24.104], [7.775, 2.931, 12.134], [7.156, 5.188, 18.572], [6.639, 3.119, 18.083], [6.285, 0.801, 17.64], [0.696, 2.713, 15.402], [2.35, 9.091, 13.04], [1.556, 4.517, 14.107], [5.818, 6.581, 15.45], [9.164, 7.482, 11.84], [9.747, 3.914, 13.623], [3.027, 5.624, 17.003], [5.216, 3.423, 14.398], [4.521, 6.505, 19.098], [8.89, 2.509, 15.117], [3.664, 0.478, 17.285], [2.591, 8.198, 17.272], [7.632, 2.377, 19.364], [9.086, 0.962, 14.15], [1.456, 0.085, 14.946], [8.104, 8.777, 17.416], [7.053, 7.595, 19.452], [1.124, 0.938, 17.532], [3.116, 7.282, 10.595], [4.297, 4.881, 13.693], [5.254, 9.076, 10.469], [2.945, 7.001, 14.682], [2.364, 1.633, 16.087], [8.855, 8.995, 15.42], [3.433, 4.695, 11.424]]}, "run_times": ["melt and quench of 2 cells with the learned potential PET-MAD, 64 runs (173 atoms): 2,969 to 5,810 s each on 4 vCPUs (AMD EPYC, Intel Xeon).", "r²SCAN relaxation in VASP, 127 runs (173 atoms): 1,730 to 6,597 s each on 16 vCPUs (AMD EPYC, Intel Xeon).", "HSE06 single point in VASP, 4 runs (173 atoms): 1,782 to 3,195 s each on 16 vCPUs (AMD EPYC, Intel Xeon).", "r²SCAN relaxation in VASP, with no result as it passed its time limit: 24,004 s on 16 vCPUs (Intel Xeon)."]}